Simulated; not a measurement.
{"step": "AlI* → Al* + I*", "face": "Mo(111)", "about": "Part of a network of reactions for the thermal atomic layer deposition of Mo on itself. The slab was cut from the crystal at rev-vdW-DF2's lattice (a = 3.149 Å), and is 9.7 Å thick, with its lowest 50% of atoms held. In rev-vdW-DF2 its surface energy is 8% above that of the lowest face that was tried, (110). In rev-vdW-DF2's tests of this slab with Cl, CO and an adatom, a finer k-mesh than the energies' moved an energy of adsorption by up to 0.03 eV (1.5%), a wider cell (where the site was the same) by 0.010 eV (0.6%), and more held layers by 0.06 eV (3.7%), where the percentages are of those energies' mean size.", "method": "Plane-wave PAW DFT in our DFT code. rev-vdW-DF2 made the structures and vibrations, from starts that learned potentials proposed, and r²SCAN+rVV10, optB88-vdW and RPBE are single points on those structures. optB88-vdW is close kin to rev-vdW-DF2, so their agreement shows little, and RPBE has no dispersion, so it binds large fragments too weakly. A star marks what is adsorbed. Each fragment is alone in its cell on a clean face, where a film that grows is crowded and rough. Energies are electronic, with no zero-point energy unless they say so. The slab is Mo84, with its lowest 42 atoms held, in a cell of 1.20 nm² by 25 Å, with a dipole correction. Its k-mesh is 2×2 shifted for structures and 3×3 shifted for energies, which are extrapolated from a Gaussian smearing of 0.2 eV. Each energy had a search for lower electronic states. rev-vdW-DF2's also tested for a magnet, and the other methods have spin only where it found one. Wavenumbers are with the slab held still, so by the reduced mass the stretch of a bond to one of its atoms is too low, by up to about half where that atom is much the lighter. Reactants and products are each at their lowest found, and apart, from runs that aren't among those timed here. Free molecules and solids were relaxed in rev-vdW-DF2 too, in cells and meshes of their own, and each method has one cutoff for them and the slab. Atoms count as bonded within 1.22 times the sum of their covalent radii plus 0.1 Å, and hollows of different stacking aren't told apart.", "search": "The learned potential PET-MAD began 18 scans and 40 guesses with the bonds half made, and refined the lowest, which it also tried at 24 other places. Another learned potential climbed from 32 copies of the lowest tops. DFT tried 2 of the lowest paths, and a lower one may exist. Moves between sites and conformers are taken to be faster than the step. One calculator jumped between all these structures, which is the likely cause of any warning on its trajectory's energy.", "known_errors": ["Against 15 barriers of small molecules on Ru, Rh, Ir and NiAl, derived from measurements (three are those of functionals that match molecular beams, one of them RPBE), the mean absolute error was 0.41 eV (46% of the mean size) in rev-vdW-DF2, 0.50 (55%) in r²SCAN+rVV10, 0.35 (39%) in optB88-vdW and 0.16 (18%) in RPBE. On average rev-vdW-DF2 put the 7 from the gas 0.56 eV (77%) too low, the 5 splittings on the surface 0.29 eV (31%) too low and the 3 recombinations 0.28 eV (22%) too high. In rev-vdW-DF2, 29 differences between them of over 0.2 eV (0.87 on average) were 58% off, and 86% had the right sign. So rev-vdW-DF2 missed our pass mark (0.2 eV and 25%, with differences under 50% off and 85% right in sign). RPBE met it. Trends between faces are barely tested. No measured case had a halogen, a precursor or a large ligand, or was on Mo or a silicide.", "In all 26 whole reactions that were checked against tabulated enthalpies (of metal halides, carbonyls and RuO₄), all four methods put the way from the gaseous precursor to the film too far uphill, by a mean 1.6 to 1.9 eV a molecule (47% to 57% of the mean size). Their spread doesn't show this error, and how it's shared among the steps is unknown.", "A random 162 steps were searched again on PET-MAD alone, about three times as hard and from another seed. In rev-vdW-DF2 its top was over 0.1 eV lower (about 14% of a typical barrier) in 24, and that much higher in 11. Only 10 of the lower ones were converged saddles that lead to the products, and those were at most 0.5 eV lower.", "As a test of the program alone, VASP made r²SCAN+rVV10 single points on the same structures for 1099 steps of smaller fragments without spin. Its barriers differed from our DFT code's by a mean 0.004 eV (0.6% of their mean size), and by at most 0.03."], "outcome": "The top is a saddle that was converged on DFT's forces, with a negative curvature along its mode. DFT relaxations from its two sides gave the structures before and after it. Those could stop at 0.05 eV/Å, so either may be a shelf and no true minimum. The saddle's mode hardly changes the reacting Al–I distance, so it's mainly another motion, such as a turn, a slide or an approach to the slab.", "top_above_the_reactants_eV": {"rev-vdW-DF2": 0.05, "r²SCAN+rVV10": 0.03, "optB88-vdW": 0.05, "RPBE": 0.09, "range": "0.06 eV, of values near zero (0.02 eV without RPBE)"}, "top_above_the_free_molecule_eV": {"rev-vdW-DF2": -3.79, "r²SCAN+rVV10": -4.43, "optB88-vdW": -3.66, "RPBE": -3.2, "range": "1.23 eV, 33% of their mean size (0.77 eV without RPBE)", "signs": "agree"}, "reaction_energy_eV": {"rev-vdW-DF2": -0.7, "r²SCAN+rVV10": -0.82, "optB88-vdW": -0.68, "RPBE": -0.56, "range": "0.26 eV, 38% of their mean size (0.14 eV without RPBE)", "signs": "agree"}, "rates": {"about": "By transition-state theory, at kT/h over the highest in free energy of the top and the two sides, with no tunnelling, diffusion or count of equivalent paths. Where two fragments meet, a constant is per site, and is to be multiplied by both coverages. The adsorbate's atoms vibrate harmonically on a rigid slab, with imaginary modes and those under 50 cm⁻¹ raised to that, which understates the entropy of what is loosely bound.", "°C": [200, 300, 400], "forward": {"rev-vdW-DF2_zero_point_change_to_the_top_eV": 0.0, "rev-vdW-DF2_prefactor_over_the_top_at_300_°C_per_s": "1.5e+12", "log10_rate_constant_per_s": {"rev-vdW-DF2": [11.7, 11.8, 11.9], "r²SCAN+rVV10": [11.8, 11.9, 12.0], "optB88-vdW": [11.6, 11.7, 11.8], "RPBE": [11.3, 11.4, 11.5], "range": [0.5, 0.5, 0.5], "range_without_RPBE": [0.2, 0.2, 0.2]}}, "backward": {"rev-vdW-DF2_zero_point_change_to_the_top_eV": 0.0, "rev-vdW-DF2_prefactor_over_the_top_at_300_°C_per_s": "1.6e+12", "log10_rate_constant_per_s": {"rev-vdW-DF2": [4.3, 5.7, 6.7], "r²SCAN+rVV10": [3.1, 4.7, 5.8], "optB88-vdW": [4.4, 5.8, 6.8], "RPBE": [5.4, 6.6, 7.4], "range": [2.3, 1.9, 1.6], "range_without_RPBE": [1.3, 1.1, 1.0]}}, "from_the_gas": {"about": "Of an ideal gas that is trapped at every collision, and then either leaves or takes this step, on 15 sites a nm².", "collisions_per_site_and_s_at_10_Pa": [6500.0, 5900.0, 5500.0], "log10_chance_per_collision": {"rev-vdW-DF2": [0.0, 0.0, 0.0], "r²SCAN+rVV10": [0.0, 0.0, 0.0], "optB88-vdW": [0.0, 0.0, 0.0], "RPBE": [0.0, 0.0, 0.0], "range": [0.0, 0.0, 0.0], "range_without_RPBE": [0.0, 0.0, 0.0]}}}, "in_rev-vdW-DF2": {"apart": {"AlI*": "Al to 7 Mo; I to 1 Mo", "Al*": "Al to 7 Mo", "I*": "I to 3 Mo"}, "along_the_path": {"before": {"eV_against_the_top_on_the_structures_mesh": -0.05, "parting_Al1–I2_Å": 2.82, "bonded": "Al to 7 Mo; I to 1 Mo"}, "top": {"eV_against_the_top_on_the_structures_mesh": 0.0, "parting_Al1–I2_Å": 2.83, "bonded": "Al to 7 Mo; I to 1 Mo"}, "after": {"eV_against_the_top_on_the_structures_mesh": -0.46, "parting_Al1–I2_Å": 3.7, "bonded": "Al to 7 Mo; I to 3 Mo"}}, "at_the_top": {"bonds_to_the_slab_Å": {"Al1–Mo(s)": [2.62, 2.71, 2.81, 2.88, 2.98, 3.03, 3.13], "I2–Mo(s)": [2.83]}, "own_bonds_Å": {"Al1–I2": 2.83}, "bader_charge_e": 0.08, "bader_charges_e": {"Al1": 0.64, "I2": -0.56}, "work_function_eV": {"clean": 4.27, "with_it": 4.39}, "d_band_centre_of_the_bonded_atoms_when_clean_eV": -0.17, "largest_move_of_a_slab_atom_Å": 0.17, "wavenumbers_cm-1": "25i 38 101 175 207 283", "structure_Å": "Al1 0.00 0.00 1.00; I2 -0.55 -2.23 2.65; Mo(s) -0.02 -0.11 -1.61; Mo(s) -2.50 0.37 -0.67; Mo(s) 0.82 -2.51 -0.68; Mo(s) 1.67 1.82 -0.67; Mo(s) -0.88 2.37 0.03; Mo(s) 2.57 -0.59 0.02; Mo(s) -1.76 -2.10 0.09"}}, "notes": ["No barrier was sought between the gas and its adsorbed state."], "run_times": ["a search for a fragment's poses with the learned potential PET-MAD (86 atoms): 99 s on 16 vCPUs (AMD EPYC).", "a search for a step's saddles with the learned potential PET-MAD (86 atoms): 364 s on 16 vCPUs (AMD EPYC).", "rev-vdW-DF2 search for a saddle and its ends in our DFT code, with the learned potential PET-MAD choosing the steps (86 atoms): 1,724 s on 16 vCPUs (Intel Xeon).", "rev-vdW-DF2 relaxation of a slab in our DFT code (84 atoms): 71 s on 16 vCPUs (Intel Xeon).", "rev-vdW-DF2 single point on a slab in our DFT code, with a search for lower electronic states, 3 runs (84 to 86 atoms): 55 to 929 s each on 16 vCPUs (AMD EPYC, Intel Xeon).", "r²SCAN+rVV10 single point on a slab in our DFT code, with a search for lower electronic states, 2 runs (84 to 86 atoms): 183 to 627 s each on 16 vCPUs (AMD EPYC, Intel Xeon).", "optB88-vdW single point on a slab in our DFT code, with a search for lower electronic states, 2 runs (84 to 86 atoms): 81 to 225 s each on 16 vCPUs (Intel Xeon).", "RPBE single point on a slab in our DFT code, with a search for lower electronic states, 2 runs (84 to 86 atoms): 168 to 188 s each on 16 vCPUs (Intel Xeon).", "searches for saddles and their ends with a learned potential, and not DFT (86 atoms): 19 s on one shared H100.", "rev-vdW-DF2 force constants of an adsorbate by finite differences in our DFT code (86 atoms): 374 s on 16 vCPUs (Intel Xeon)."]}